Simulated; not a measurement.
{"formula": "I2Cl", "space_group": "C2", "property": "orbital make-up of the electronic states", "method": {"name": "r²SCAN+rVV10, with Löwdin's projections of the states", "program": "our DFT code", "known_error": "In our tests on 61 crystals, our DFT code and VASP agreed within 0.05 eV on a centre and 1 point on a share nine times in ten, but another choice of orbitals often changes a share by 10 to 60% of itself, and typically moves a centre by 0.1 eV, or by 0.3 for an early metal's d and 0.7 for a metal's p."}, "notes": ["Our DFT code projects the states on free atoms' orbitals, made orthogonal by Löwdin's method, and our own script averages over energy, so counts and shares are approximate.", "A shell's centre is the mean energy of the middle 80% of its filled states, over all its element's atoms, and its marks are the means around their 10% and 90% points. Its count includes its share of the bonds, so a formally empty shell has one too.", "Energies are from the valence-band top, and states are counted down to −17 eV. A shell may have gaps between its marks, so its centre is a mean and needn't be a level. Weight in a distant band can pull a mark far out, and the centre too.", "The shares of the highest filled and the lowest empty state are means over any states that are degenerate with them. Those within 0.3 eV can differ, since a flatter band nearby can outweigh that state.", "The rest of the states lies in shells that aren't named, such as most elements' outer s, or in no orbital, as between the atoms.", "These states are calculated without spin–orbit coupling, which would split I 5p.", "The remaining notes are on the crystal's structure and ground state.", "The gap of a halide in r²SCAN+rVV10 is typically 25 to 35% too narrow, by our tests.", "With spin–orbit coupling a gap in r²SCAN+rVV10 is usually too narrow, so it needn't be nearer the real one than the gap without."], "caution": "The crystal's structure or ground state is in some doubt; see the notes after the results.", "values": {"filled_shells": {"I 5p": {"electrons_per_atom": 4.8, "centre_eV": -1.79, "lower_mark_eV": -4.8, "upper_mark_eV": -0.3}, "Cl 3p": {"electrons_per_atom": 5.3, "centre_eV": -2.87, "lower_mark_eV": -5.1, "upper_mark_eV": -0.9}}, "shares_within_0.3_eV_of_the_valence_band_top_percent": {"I 5p": 81, "Cl 3p": 18, "the rest": 1}, "shares_within_0.3_eV_of_the_conduction_band_bottom_percent": {"I 5p": 78, "Cl 3p": 15, "the rest": 6}, "shares_of_the_highest_filled_state_percent": {"I 5p": 86, "Cl 3p": 13, "the rest": 1}, "shares_of_the_lowest_empty_state_percent": {"I 5p": 80, "Cl 3p": 12, "the rest": 8}}, "structure": {"cell": {"a": 6.967, "b": 5.37, "c": 12.257, "beta": 102.66}, "sites": [["I", "2a", 0, 0, 0], ["I", "2b", 0, 0.3143, 0.5], ["I", "4c", 0.0743, 0.6469, 0.1782], ["Cl", "4c", 0.1605, 0.2906, 0.3312]], "relaxed_in": "r²SCAN+rVV10", "starting_structure": "a calculated one from the Open Quantum Materials Database"}, "ground_state": {"method": "r²SCAN+rVV10", "program": "our DFT code", "energy_above_hull_meV_per_atom": 22, "magnetic_order": "none"}, "notes_on_the_results": {"notes": ["The remaining notes are on the crystal's structure and ground state.", "The crystal's relaxation moved far from the starting structure."]}, "run_times": {"this_property": ["Our DFT code, r²SCAN+rVV10 single point with density of states (6 atoms, 108 k-points, 845-point k-mesh for the density of states): 59 s on 16 vCPUs (Intel Xeon)."]}}